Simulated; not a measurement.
{"formula": "Mn3NiAl4", "space_group": "P4/mmm", "property": "magnetic moments under pressure", "method": {"name": "r²SCAN, from cells of slightly less and more volume with the shape and atoms relaxed, at 0 K", "program": "dft", "known_error": "In our tests of r²SCAN on three strongly magnetic metals, the net moment's fall with pressure was within 12% of the measured one in two of them, but three times too small in YFe₂, and in 29 crystals whose d ln m/d ln V was 1 or more, another meta-GGA found no magnetic order in half, and typically differed by a factor of two in the rest."}, "notes": ["r²SCAN can give V, Cr or Mn moments that are too large, or that the real metal lacks, and may then make it far too soft. In one test, on ten metals in which a third or more of the atoms were of those elements and had at least 1 μB, three bulk moduli were 24 to 43% below the measured ones, and the rest within 18%.", "The remaining notes are on the crystal's structure and ground state.", "r²SCAN can give a metal moments that are too large, or that the real one lacks, and can choose the wrong order.", "r²SCAN's large moments on Mn made several metals' volumes over 5% too large in our tests."], "caution": "The crystal's structure or ground state is in some doubt; see the notes after the results.", "structure": {"cell": {"a": 2.793, "c": 13.626}, "sites": [["Mn", "1a", 0, 0, 0], ["Mn", "2g", 0, 0, 0.2607], ["Ni", "1b", 0, 0, 0.5], ["Al", "2h", 0.5, 0.5, 0.13], ["Al", "2h", 0.5, 0.5, 0.3905]], "relaxed_in": "r²SCAN", "starting_structure": "a guess, made by putting other elements into another crystal's structure, and relaxing or resizing it with learned potentials"}, "values": {"log_moment_slope_with_log_volume": 1.26, "hydrostatic_bulk_modulus_GPa": 103}, "ground_state": {"method": "r²SCAN", "program": "dft", "energy_above_hull_meV_per_atom": 5, "magnetic_order": "ferrimagnetic"}, "notes_on_the_results": {"notes": ["With 2% less and more volume (steps of 0.02 in ln V), and the shape and atoms relaxed, in the same magnetic order, the pressure changes by +2.12 and −1.98 GPa, which is a bulk modulus of 103 GPa. Each 1% of volume changes a by 0.26% and c by 0.47%.", "The integral of the spin density's size, which is 1.30 μB per atom, changes by −2.62% when squeezed and by +2.43% when stretched, so d ln m/d ln V is 1.26. The net moment changes by −0.061 and +0.065 μB per formula unit.", "The remaining notes are on the crystal's structure and ground state.", "Learned potentials relaxed some other structures of this formula and put them higher, and DFT didn't calculate them, so one may still be lower."]}, "run_times": {"this_property": ["r²SCAN relaxation in a fixed cell, 7 runs (8 atoms, 900 k-points, spin-polarised): from 10 s (1 step) to 25 s (3 steps) on 16 vCPUs (AMD EPYC), summing to 2.1 min."]}}